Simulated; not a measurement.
{"title": "Diffusion of Pt through W₂C, by W vacancies", "series": ["Guests in W₂C, on the W site", "Pt in conducting carbides, on a metal's site"], "method": "Plane-wave PAW DFT in our DFT code, in a neutral periodic cell of the ideal crystal, of fixed size, at 0 K, with no zero-point energy or spin–orbit coupling. The learned potential PET-OMat-S 1.0 proposed starting structures, and gives none of the values. r²SCAN relaxed them with quicker settings: a 2×2×2 k-mesh, a smearing of 0.2 eV, coarser grids, larger cores for a host's late metals, and plane waves that fade out around 390 eV. r²SCAN's energies are single points at those structures, on a 6×6×6 mesh (interpolated from a coarser one) with that cutoff at 570 eV and a search for lower electronic and magnetic states, and are extrapolated from a smearing of 0.1 eV to none. PBEsol, RPBE and optB86b-vdW gave single points on the coarse mesh, with spin only where r²SCAN has moments and with those structures stretched to each one's own lattice, and take r²SCAN's correction for the mesh.", "search": "The potential found 23 forms and tried 108 paths between them. r²SCAN then made 17 relaxations, screened the saddles that could matter by single points, and made 23 climbing-image elastic bands, from bent starts. No saddle's vibrations were calculated. The search allows one vacancy, within 5.3 Å of the guest, and at most one host atom on a wrong site, so it leaves out clusters of vacancies. This is diffusion through the perfect lattice, while in a real film grain boundaries are often much faster.", "definitions": "The migration barrier is the highest saddle of the lowest path found on which the guest can travel without end, over the defect's lowest form. The pair has to travel as a whole, so the vacancy must also get round the guest, or leave it and come back. A binding energy is positive where the two attract. The activation energies are the highest saddle over the lone guest on its site, with and without the cost of making the vacancy, and hold at low temperature while few guests are paired. But where a vacancy costs less than the binding energy, most guests on these sites are paired in equilibrium, so the one with equilibrium vacancies counts from the pair, and equals the migration barrier. Clusters aren't allowed for. A guest that prefers another sort of site has to pay that difference too. A removed host atom goes to a reservoir at either of two limits. Each is where the host meets that pure element (body-centred cubic W; diamond) or, if that comes first, where the other element's vacancies cost nothing. Each method has its own limits, which are named as in r²SCAN. These are outer bounds, which ignore antisites, the host's other compounds and any that the guest would form. A relaxation volume is by how much the defect would swell the crystal at a fixed shape (which the bulk modulus also assumes), and directions are on the conventional cell's three axes.", "known_errors": "Against measurements, the main method's activation energies with equilibrium vacancies, taken at a pure element's chemical potential or midway between the two and not at these records' narrower limits, were 51% off on average (2.25 eV, and at worst 101% too high, for Mo in MoSi₂) for 10 cases in TiC, ZrC, NbC, NiAl, MoSi₂, TiSi₂, CoSi₂ and TiN, and 9 were too high. That misses our mark for the values. The other functionals erred alike. The cell's size and the search's limits explain a part. The rest, which wasn't tested, is probably that real samples are off stoichiometry, and diffuse by clusters of defects or along boundaries. So diffusion in a real film may be many decades faster. The barrier wasn't checked apart from the other terms. In tests, a final mesh 1.6 times as dense moved 9 barriers by 0.01 eV on average (0.4% of their size, and 0.03 eV at most), and 21 vacancies' formation energies by 0.03 eV on average (1.4% of their size, and 0.13 eV at most). Cells of twice the size moved 14 barriers by 0.09 eV on average (3.0% of their size, and 0.39 eV at most), and 12 vacancies' formation energies by 0.07 eV on average (2.3% of their size, and 0.29 eV at most). VASP in our DFT code's place moved 7 barriers by 0.01 eV on average (0.3% of their size, and 0.02 eV at most), and 4 vacancies' formation energies by 0.01 eV on average (0.3% of their size, and 0.02 eV at most). The search can miss a lower path or form. Of 53 routes that a test searched again, twice as hard and with other potentials, 4 ended with a saddle or a resting form over 0.1 eV lower, and 2 with one that much higher, by up to 23% of the barrier. Binding energies are less sure in proportion. The denser mesh moved 7 of them by 0.03 eV on average (9% of their size, and 0.06 eV at most), and the larger cells moved 10 by 0.04 eV (10%, and 0.14 eV at most).", "host": {"name": "W₂C", "structure": "ε-Fe₂N type, a hexagonal metal with half its octahedral holes filled", "space_group": "P-31m (162)", "r²SCAN lattice constants, Å": [5.226, 5.226, 4.745], "r²SCAN bulk modulus, GPa": 352, "supercell": "108 sites, at least 11.48 Å from their images", "formation energy, eV per atom": {"r²SCAN": -0.03, "PBEsol": -0.08, "RPBE": -0.05, "optB86b-vdW": -0.07}, "r²SCAN mean Bader charges, e": {"W": 0.89, "C": -1.78}, "r²SCAN chemical potentials, in eV from the pure elements'": {"W-rich": {"W": 0.0, "C": -0.08}, "C-rich": {"W": -0.04, "C": 0.0}}}, "values": {"migration barrier, eV": {"r²SCAN": 2.89, "PBEsol": 2.96, "RPBE": 2.89, "optB86b-vdW": 2.86}, "vacancy's formation energy, eV": {"against pure W": {"r²SCAN": 1.42, "PBEsol": 1.88, "RPBE": 1.39, "optB86b-vdW": 1.72}, "W-rich": {"r²SCAN": 1.42, "PBEsol": 1.87, "RPBE": 1.37, "optB86b-vdW": 1.7}, "C-rich": {"r²SCAN": 1.38, "PBEsol": 1.76, "RPBE": 1.31, "optB86b-vdW": 1.62}}, "activation energy with equilibrium vacancies, eV": {"W-rich": {"r²SCAN": 4.0, "PBEsol": 4.49, "RPBE": 3.95, "optB86b-vdW": 4.24}, "C-rich": {"r²SCAN": 3.96, "PBEsol": 4.38, "RPBE": 3.9, "optB86b-vdW": 4.16}}, "binding energy of the lowest pair, eV": {"r²SCAN": 0.31, "PBEsol": 0.34, "RPBE": 0.3, "optB86b-vdW": 0.32}, "activation energy at a fixed concentration of vacancies, eV": {"r²SCAN": 2.58, "PBEsol": 2.62, "RPBE": 2.59, "optB86b-vdW": 2.54}, "r²SCAN binding energy of a pair 5.23 Å apart, partly with the quicker settings, eV": -0.01, "directions": "That barrier is for travel in all three dimensions.", "agreement": "r²SCAN, PBEsol, RPBE and optB86b-vdW put the migration barrier from 2.86 to 2.96 eV, a spread of 3% of r²SCAN's value."}, "rates": {"about": "Each is log₁₀ of a rate in s⁻¹, as ν exp(−E/kT) with that functional's energy. ν is 2.9 THz, the frequency in a sine-shaped well of the limiting hop's r²SCAN height, length and mass. That leaves out the entropy and the number of equivalent hops, which can add two or more decades, and an error of 0.1 eV is 0.75 decades at 400 °C.", "one pair's passages over the highest saddle": {"100 °C": {"r²SCAN": -26.5, "PBEsol": -27.5, "RPBE": -26.5, "optB86b-vdW": -26.1}, "400 °C": {"r²SCAN": -9.2, "PBEsol": -9.7, "RPBE": -9.2, "optB86b-vdW": -8.9}, "800 °C": {"r²SCAN": -1.1, "PBEsol": -1.4, "RPBE": -1.1, "optB86b-vdW": -1.0}}}, "the lowest form, in r²SCAN": {"form": "The guest is on a site of W, 0.17 Å from its centre. Empty site: W (4.1 Å from the guest).", "guest's nearest atoms' distances, Å": {"C": [2.16, 2.25, 2.25], "W": [2.8, 2.8]}, "guest's Bader charge, e": -0.46, "guest's Bader volume, Å³": 17.3, "guest's moment, μB": 0.0, "relaxation volume, Å³": -3.4, "atoms around the guest (x y z from it, Å)": "C -0.91 -1.58 1.15; C -0.86 1.57 -1.36; C 1.79 0.04 -1.36; W -1.74 0.02 2.20; W 0.88 -1.49 2.20; W 0.96 1.67 2.26; W -2.58 -1.50 -0.07; W 0.00 -2.99 -0.07; W -2.56 1.55 -0.15; W 2.62 -1.45 -0.15; W 0.00 3.07 -0.17; W 2.66 1.53 -0.17; W 0.91 1.58 -2.51; W 0.97 -1.43 -2.60; W -1.73 0.13 -2.60"}, "the highest saddle, in r²SCAN": {"on a hop in which": "an atom of W moves 3.02 Å", "that atom's nearest atoms' distances, Å": {"C": [2.01, 2.22, 2.55], "W": [2.53]}, "guest's nearest atoms' distances, Å": {"C": [2.02, 2.18]}, "guest's Bader charge, e": -0.46, "guest's Bader volume, Å³": 17.9, "guest's moment, μB": 0.0, "relaxation volume, Å³": 1.2, "atoms around the guest (x y z from it, Å)": "C -1.54 -1.18 0.58; C 1.12 0.35 -1.84; W 0.34 1.92 1.85; W 1.50 -1.81 1.35; W 2.29 -1.15 -0.96; W -0.63 -2.69 -0.52; W 2.02 1.85 -0.66; C -1.50 1.78 -1.78; W -2.42 0.33 1.65; C 1.14 0.23 2.84; W 0.30 -1.12 -3.07; W -0.68 3.28 -0.62; W 2.93 0.44 1.70; C 1.10 -2.65 -1.89"}, "path": {"about": "Energies here are r²SCAN's with the quicker settings, over form A, which is the lowest with the final ones. These hops can be repeated without end, and each round advances the guest by 4.53 Å along [1 -1 0] on average.", "forms": {"A": {"energy, eV": 0.0, "form": "The guest is on a site of W, 0.17 Å from its centre. Empty site: W (4.1 Å from the guest)."}, "B": {"energy, eV": 0.3, "form": "The guest is on a site of W, 0.25 Å from its centre. Empty site: W (3.0 Å from the guest)."}, "C": {"energy, eV": 0.07, "form": "The guest lies off the sites, 0.83 Å from the nearest. Empty sites: W (0.8 Å from the guest), W (2.2 Å from the guest)."}, "D": {"energy, eV": 0.29, "form": "The guest is on a site of W, 0.35 Å from its centre. Empty site: W (5.0 Å from the guest)."}, "E": {"energy, eV": 0.22, "form": "The guest lies off the sites, 0.75 Å from the nearest. Empty sites: W (0.7 Å from the guest), W (2.4 Å from the guest)."}, "F": {"energy, eV": 0.35, "form": "The guest is on a site of W, 0.39 Å from its centre. Empty site: W (2.7 Å from the guest)."}, "G": {"energy, eV": 0.03, "form": "The guest is on a site of W, 0.2 Å from its centre. Empty site: W (2.7 Å from the guest)."}}, "hops": [{"from": "A", "to": "B", "in which": "an atom of W moves 2.79 Å", "top, eV": 2.07}, {"from": "B", "to": "C", "in which": "an atom of W moves 2.81 Å", "top, eV": 2.15}, {"from": "C", "to": "D", "in which": "an atom of W moves 3.02 Å", "top, eV": 2.93}, {"from": "D", "to": "E", "in which": "an atom of W moves 2.83 Å", "top, eV": null, "note": "Its top wasn't converged in DFT, but was judged to lie below the highest."}, {"from": "E", "to": "F", "in which": "the guest moves 2.59 Å", "top, eV": null, "note": "Its top wasn't converged in DFT, but was judged to lie below the highest."}, {"from": "F", "to": "G", "in which": "an atom of W moves 2.87 Å", "top, eV": null, "note": "Its top wasn't converged in DFT, but was judged to lie below the highest."}, {"from": "G", "to": "G", "in which": "the guest moves 2.76 Å", "top, eV": null, "note": "Its top wasn't converged in DFT, but was judged to lie below the highest."}, {"from": "G", "to": "F", "in which": "an atom of W moves 2.87 Å", "top, eV": null, "note": "Its top wasn't converged in DFT, but was judged to lie below the highest."}, {"from": "F", "to": "E", "in which": "the guest moves 2.59 Å", "top, eV": null, "note": "Its top wasn't converged in DFT, but was judged to lie below the highest."}, {"from": "E", "to": "D", "in which": "an atom of W moves 2.83 Å", "top, eV": null, "note": "Its top wasn't converged in DFT, but was judged to lie below the highest."}, {"from": "D", "to": "C", "in which": "an atom of W moves 3.02 Å", "top, eV": 2.93}, {"from": "C", "to": "B", "in which": "an atom of W moves 2.81 Å", "top, eV": 2.15}, {"from": "B", "to": "A", "in which": "an atom of W moves 2.79 Å", "top, eV": 2.07}]}, "run_times": ["r²SCAN relaxation of the perfect supercell, in our DFT code (108 atoms): 67 s on 16 vCPUs (AMD EPYC).", "r²SCAN single points at the full cutoff, on the fine mesh with a search for lower electronic states, and on the coarse mesh, in our DFT code, 8 runs (107 to 108 atoms): 456 to 2,214 s each on 32 vCPUs (AMD EPYC, Intel Xeon).", "single points in PBEsol, RPBE, optB86b-vdW, in our DFT code, 4 runs (107 to 108 atoms): 149 to 1,408 s each on 8 vCPUs (AMD EPYC, AMD EPYC 9755, Intel Xeon).", "relaxations of a reference crystal or molecule in each functional, in our DFT code, 8 runs (1 to 9 atoms): 9 to 87 s each on 8 vCPUs (AMD EPYC, Intel Xeon).", "a search for forms and paths with the learned potential PET-OMat-S 1.0, which only proposes structures (107 atoms): 1,181 s on 8 vCPUs (AMD EPYC).", "a stretch of the search for the lowest path, which is many r²SCAN relaxations and elastic bands, in our DFT code, 6 runs (107 atoms): 318 to 3,324 s each on 16 vCPUs (AMD EPYC, Intel Xeon).", "a search for single sites' forms with the learned potential PET-OMat-S 1.0, which only proposes structures, 2 runs (107 to 108 atoms): 88 to 412 s each on 4 vCPUs (AMD EPYC).", "r²SCAN relaxations of one site, in our DFT code, 2 runs (107 to 108 atoms): 189 to 577 s each on 8 vCPUs (AMD EPYC, Intel Xeon)."]}